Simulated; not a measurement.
{"formula": "SrYTe2", "space_group": "R-3m", "property": "relaxed structure and formation energy", "method": {"name": "r²SCAN+rVV10", "program": "dft"}, "notes": ["A learned potential took the relaxation's first steps, and DFT finished it. No distortion of lower symmetry was looked for, except any that an order of spins or orbitals brings, so the crystal may be unstable against one.", "The values with spin–orbit coupling rest on a further run, with no atom moved. All the others leave it out.", "The hull is built from a list of measured and predicted phases of these elements, in the same method. Most of those were relaxed by a learned potential and then loosely by DFT, which in a few left the potential's cell as it was.", "In our tests the cohesive energies of 22 transition metals missed by 0.4 eV per atom on average, and a compound carries its elements' errors in proportion.", "The states at the Fermi level are averaged over about 0.1 eV.", "The formation energy is relative to fcc Sr (ferromagnetic in r²SCAN+rVV10, unlike the real metal; the moments lower that metal by about 8 meV per Sr atom), hcp Y (ferromagnetic in r²SCAN+rVV10, unlike the real metal; the moments lower that metal by about 40 meV per Y atom) and trigonal Te.", "Our list of phases has no other structure of this formula, so none was compared."], "structure": {"cell": {"a": 4.463, "c": 22.451}, "sites": [["Sr", "3a", 0, 0, 0], ["Y", "3b", 0, 0, 0.5], ["Te", "6c", 0, 0, 0.2441]], "relaxed_in": "r²SCAN+rVV10", "before_relaxation": {"source": "a calculated one from the Alexandria database", "space_group": "R-3m", "cell": {"a": 4.49, "c": 22.65}, "sites": [["Sr", "3a", 0, 0, 0], ["Y", "3b", 0, 0, 0.5], ["Te", "6c", 0, 0, 0.2439]]}}, "values": {"formation_energy_eV_per_atom": -1.772, "energy_above_hull_meV_per_atom": 37, "cohesive_energy_eV_per_atom": 4.6, "band_gap_eV": 0.0, "states_at_fermi_level_per_eV_per_atom": 0.44, "unenhanced_sommerfeld_coefficient_mJ_per_K2_per_mol_of_atoms": 1.03, "density_g_per_cm3": 5.55, "volume_Å3_per_atom": 32.28, "magnetic_order": "none", "formation_energy_with_spin_orbit_eV_per_atom": -1.763, "band_gap_with_spin_orbit_eV": 0.0, "states_at_fermi_level_with_spin_orbit_per_eV_per_atom": 0.44, "dimensions_of_bonding": 3, "is_polar": false, "nearest_neighbours_Å": {"Y–Te": 3.11, "Sr–Te": 3.26}, "neighbours": {"Sr": "6 Te at 3.26 Å [SrTe₆ octahedron, angles 86 to 94°]", "Y": "6 Te at 3.11 Å [YTe₆ octahedron]", "Te": "3 Y at 3.11 Å and 3 Sr at 3.26 Å"}, "lowest_mixture_of_other_formulas": [{"formula": "SrTe", "space_group": "Fm-3m", "share_of_atoms": 0.5, "formation_energy_eV_per_atom": -2.04, "structure_is_from": "the Materials Project"}, {"formula": "YTe", "space_group": "P6_3/mmc", "share_of_atoms": 0.5, "formation_energy_eV_per_atom": -1.578, "structure_is_by_analogy": true}], "energy_above_that_mixture_meV_per_atom": 37}, "notes_on_the_results": {"notes": ["Through its 6 Te, Sr shares edges with 6 Sr and 6 Y, and corners with 6 Y. Through its 6 Te, Y shares edges with 6 Sr and 6 Y, and corners with 6 Sr.", "The YTe in the mixture lies 35 meV per atom below a measured form, which is in space group Fm-3m (COD 9008769).", "No lower state came from starting with parallel or opposed spins. The first, coarse run had moments, which died in the relaxation."], "on_the_method": {"known_error": "On compounds with a large volume per atom in our tests, it missed measured formation enthalpies by 0.06 eV per atom and volumes by 1.7% on average. Its competing phases and elements may have used any of our builds. Put on one zero, their energies agreed within 0.13 meV per atom in nine of ten, but about one magnetic run in fifty ended in another state."}}, "run_times": {"relaxation_and_ground_state": ["The learned potential PET-MAD, first guess at the structure, which DFT may not use (4 atoms): 13 s on 4 vCPUs (AMD EPYC).", "r²SCAN+rVV10 single point, 6 runs: from 7 s (4 atoms, 256 k-points, light settings) to 15 s (8 atoms, 128 k-points, spin-polarised, light settings) on 4 vCPUs (AMD EPYC), summing to 58 s.", "r²SCAN+rVV10 single point, 2 runs (8 atoms, 128 k-points, spin-polarised, light settings): 8 s each on 16 vCPUs (AMD EPYC).", "r²SCAN+rVV10 relaxation, 3 runs (4 atoms, 4 steps): from 9 s (338 k-points, spin-polarised) to 13 s (1,728 k-points) on 16 vCPUs (AMD EPYC), summing to 32 s.", "r²SCAN+rVV10 single point with band energies (4 atoms, 392 k-points, bands at 180 k-points): 15 s on 4 vCPUs (AMD EPYC).", "r²SCAN+rVV10 single point with density of states (4 atoms, 1,323 k-points): 9 s on 16 vCPUs (AMD EPYC).", "r²SCAN+rVV10+SOC single point with density of states (4 atoms, 1,323 k-points): 16 s on 16 vCPUs (AMD EPYC).", "Together these used 25 vCPU-minutes."]}}